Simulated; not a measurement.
{"property": "XPS core-level shifts at a defect", "host": "Hf₀.₅Zr₀.₅O₂ in hafnia's polar orthorhombic form, with Hf and Zr in alternate (001) planes", "formula": "HfZrO4", "space_group": "Pc", "defect": "La on a site of Zr", "symbol": "La_Zr(-1)", "charge": -1, "series": ["Core-level shifts of the host's atoms around a guest on a site of Zr in Hf₀.₅Zr₀.₅O₂ in hafnia's polar orthorhombic form, with Hf and Zr in alternate (001) planes"], "method": "Every value is calculated by DFT, and not measured, in the plane-wave PAW program VASP 6.6.1. The cell has 144 sites, on a lattice from r²SCAN in our DFT code, with one mean-value k-point, a cutoff of 410 eV and the PAW files Hf_sv_GW, La, O and Zr_sv. The start is the lowest state of this charge in an earlier search of many sites, shapes and spins, in r²SCAN and HSE06. Its relaxation is in the meta-GGA r²SCAN, as a closed shell. That state's bonds, charges and core levels are used to choose at most three atoms, within 5.5 Å of the defect. On that structure, r²SCAN, the screened hybrid HSE06 and the GGA PBEsol give each one's binding energy as the difference of two total energies (ΔSCF), without and with a whole core hole. Its electron leaves the cell, the valence electrons relax, and the atoms and the other core electrons are held. The hole has no spin, and there is no spin–orbit coupling. Such an energy holds a constant of the PAW file, so only its shift is given, from a reference in the same supercell. Our own code aligns each cell with the perfect one by its far atoms' core levels, and takes out the potential of a charged defect's images, as Kumagai and Oba's point charges (Phys. Rev. B 89, 195205) in the crystal's calculated static permittivity. Bader charges are from critic2, with the smooth valence density summed in the whole density's basins, so they can differ from all-electron ones. The warm-ups start from neutral atoms' density, which in a charged cell draws a harmless warning from VASP's mixer (BRMIX).", "definitions": "A positive shift is to a higher binding energy. It's that between two peaks of one sample, with one Fermi level, in the limit of few defects. A defect that moves the Fermi level also moves all the peaks together, which isn't counted. A charged defect's own potential is counted, with no screening by free carriers or by a nearby defect of the other sign. The initial-state part is from the Kohn–Sham core level in the ground state, and the screening part is the rest, which is negative where the electrons screen the hole better than at the reference. The final state is the one that an SCF with a closed shell reached, and there are no satellites, widths or intensities. Few atoms lie beside a dilute defect, so a shift doesn't show that its peak could be seen. A small v is a vacancy.", "lab_check": "This method missed its lab check, whose mark was a mean miss of 25%. On 36 shifts of a host's atom with one or two known bonds changed, r²SCAN's mean miss was 0.63 eV, or 56% of the measured shifts' mean size (59% in HSE06 and 52% in PBEsol). Of the 34 that were measured at 0.3 eV or more, it gave 33 the right sign and 1 almost no shift, but it gave the smaller shift of Si–H in silicon the wrong sign. All are lines of O, C, Si, Ge or As, so no metal's line was checked, and none was measured at a lone defect in a bulk crystal. They are of the same bond at a surface, at an interface or in a film, where its strain, screening and charge differ. Our shift was too large in 13 of the 14 where our defect was charged (mostly O–H), and too small in 15 of the 22 where it was neutral. On 6 shifts between two forms of a guest, mostly in heavily doped or implanted samples, r²SCAN's mean miss was 2.55 eV (89%), with every sign right. Most of that miss is from two shifts in SiO₂ between forms of opposite charge, which it made about 2.5 times too large.", "known_error": "In our tests in r²SCAN, a cell about twice as large moved 35 shifts at 16 charged defects by a mean 0.02 eV (1.5% of their mean size) and at most 0.08, and 12 shifts at 6 neutral ones by a mean 0.04 eV (6%) and at most 0.15, at a deep defect in silicon. A cutoff of 600 eV with harder PAW files for the light elements moved 20 shifts by a mean 0.01 eV (0.7%). Like atoms' core levels in the perfect cells differ by up to 0.04 eV, and mostly by under 0.01, so a shift of under 0.1 eV means little. Searching 61 defects again, with three times the random moves, found a lower state at 7 of their 183 stable charges (4%).", "notes": ["La's own line isn't given, as charge that falls into its 4f shell splits that line.", "In our tests on a few gas molecules, this PAW file for Hf, with its frozen core, made Hf 4f shifts from the HfO₂ molecule's line about 0.3 eV (19%) larger than all-electron ΔSCF's in PySCF."], "lines": [{"line": "O 1s", "atom": "O2", "which": "the O whose bonds the defect changes most, or one of several such, which is on or near a site of its own, 2.2 Å from the nearest part of the defect", "neighbours_in_r²SCAN": "1 Hf at 2.01 Å, 1 Zr at 2.05 Å and 1 La at 2.22 Å", "Bader_charge_in_r²SCAN_e": -1.31, "against": "the line of O on the same kind of site in the perfect crystal", "shift_eV": {"r²SCAN": -0.41, "HSE06": -0.43, "PBEsol": -0.38}, "shift_from_the_mean_line_of_all_its_sites_eV": {"r²SCAN": -0.63, "HSE06": -0.66, "PBEsol": -0.61}, "agreement_between_methods": "The three methods agree on the sign. They span 0.05 eV, or 12% of their mean size.", "parts_in_r²SCAN_eV": {"initial_state": -0.49, "screening": 0.08}, "alignment_and_images_included_in_r²SCAN_eV": -0.06, "reference_sites_in_r²SCAN": [{"share": 0.25, "neighbours": "2 Hf at 2.12 to 2.24 Å and 2 Zr at 2.15 to 2.26 Å", "Bader_charge_e": -1.34, "shift_from_the_mean_eV": 0.21}, {"share": 0.25, "neighbours": "2 Hf at 2.13 to 2.25 Å and 2 Zr at 2.13 to 2.26 Å", "Bader_charge_e": -1.34, "shift_from_the_mean_eV": 0.23}, {"share": 0.25, "neighbours": "2 Hf at 2.04 to 2.13 Å and 1 Zr at 2.17 Å", "Bader_charge_e": -1.32, "shift_from_the_mean_eV": -0.22}, {"is_this_atom's": true, "share": 0.25, "neighbours": "2 Zr at 2.04 to 2.16 Å and 1 Hf at 2.13 Å", "Bader_charge_e": -1.32, "shift_from_the_mean_eV": -0.22}]}, {"line": "Hf 4f", "atom": "Hf17", "which": "of the Hf at and around the defect, the one with the largest initial-state shift, which is on or near a site of its own, 3.7 Å from the nearest part of the defect", "neighbours_in_r²SCAN": "7 O at 2.01 to 2.32 Å", "Bader_charge_in_r²SCAN_e": 2.64, "against": "the line of Hf in the perfect crystal", "shift_eV": {"r²SCAN": -0.29, "HSE06": -0.3, "PBEsol": -0.28}, "agreement_between_methods": "The three methods agree on the sign. They span 0.02 eV, or 7% of their mean size.", "parts_in_r²SCAN_eV": {"initial_state": -0.29, "screening": 0.0}, "alignment_and_images_included_in_r²SCAN_eV": -0.06, "reference_sites_in_r²SCAN": [{"neighbours": "7 O at 2.04 to 2.25 Å", "Bader_charge_e": 2.66}]}, {"line": "Zr 3d", "atom": "Zr18", "which": "of the Zr at and around the defect, the one with the largest initial-state shift, which is on or near a site of its own, 3.8 Å from the nearest part of the defect", "neighbours_in_r²SCAN": "7 O at 1.98 to 2.30 Å", "Bader_charge_in_r²SCAN_e": 2.65, "against": "the line of Zr in the perfect crystal", "shift_eV": {"r²SCAN": -0.28, "HSE06": -0.29, "PBEsol": -0.27}, "agreement_between_methods": "The three methods agree on the sign. They span 0.02 eV, or 7% of their mean size.", "parts_in_r²SCAN_eV": {"initial_state": -0.28, "screening": 0.0}, "alignment_and_images_included_in_r²SCAN_eV": -0.06, "reference_sites_in_r²SCAN": [{"neighbours": "7 O at 2.04 to 2.26 Å", "Bader_charge_e": 2.67}]}], "structure_in_r²SCAN": {"shape": "One La lies on a 7-fold site of Zr, with 8 O at 2.22 to 2.96 Å.", "largest_force_eV_per_Å": 0.03, "triplet_above_the_closed_shell_at_this_structure_and_k_point_eV": 4.59, "nearest_and_most_shifted_atoms": {"columns": "atom, x, y and z (Å from the defect's middle), Bader charge (e), and initial-state shift (eV; Hf 4f, O 1s and Zr 3d) from its own site in the perfect crystal, or for one of the defect's own atoms from its reference", "rows": ["La1 0.000 0.000 0.000 +2.14 –", "O2 0.838 1.853 -0.885 -1.31 -0.49", "O3 1.417 -1.213 1.347 -1.33 -0.37", "O4 -1.996 0.984 -0.864 -1.30 -0.37", "O5 -0.737 0.966 2.062 -1.31 -0.40", "O6 -1.258 -1.561 -1.379 -1.34 -0.44", "O7 1.611 -1.209 -1.379 -1.33 -0.28", "O8 -1.403 -1.514 1.335 -1.33 -0.34", "O9 1.895 1.522 1.696 -1.34 -0.01", "O10 -0.658 0.941 -3.291 -1.33 -0.10", "Hf11 -2.421 -0.100 2.550 +2.64 -0.27", "Hf12 -2.405 -0.101 -2.590 +2.65 -0.20", "Hf13 0.233 -2.463 2.527 +2.65 -0.16", "Hf14 0.238 -2.444 -2.567 +2.65 -0.16", "O15 3.372 0.899 -0.778 -1.33 -0.12", "Zr16 2.579 -2.491 -0.018 +2.67 -0.19", "Hf17 0.251 2.655 -2.636 +2.64 -0.29", "Zr18 -2.747 2.620 -0.044 +2.65 -0.28", "O19 1.500 4.117 -1.341 -1.33 -0.30"]}, "primitive_cell_Å": ["0.0000 5.0511 0.0000", "-0.0077 0.0000 5.0781", "5.2654 0.0000 -0.0080"], "supercell_matrix": [[-2, 1, -1], [1, -2, -1], [-1, -2, 1]], "nearest_image_Å": 12.5}, "run_times": ["r²SCAN relaxation in VASP, with core levels and a triplet's single point (144 atoms): 868 s on 16 vCPUs (Intel Xeon).", "r²SCAN relaxation of the perfect cell in VASP, with core levels (144 atoms): 748 s on 16 vCPUs (AMD EPYC).", "r²SCAN single point in VASP, and its Bader charges in critic2, 2 runs (144 atoms): 215 to 243 s each on 16 vCPUs (AMD EPYC).", "r²SCAN single points without a core hole and with each, in VASP, from a semilocal warm-up, 4 runs (144 atoms): 438 to 1,201 s each on 16 vCPUs (AMD EPYC, Intel Xeon).", "HSE06 single point without a core hole, in VASP, from a semilocal warm-up, 2 runs (144 atoms): 1,276 to 1,380 s each on 16 vCPUs (AMD EPYC, Intel Xeon).", "HSE06 single point with a core hole, in VASP, from a semilocal warm-up, 9 runs (144 atoms): 953 to 2,134 s each on 16 vCPUs (AMD EPYC, Intel Xeon).", "PBEsol single points without a core hole and with each, in VASP, from a semilocal warm-up, 4 runs (144 atoms): 208 to 809 s each on 16 vCPUs (AMD EPYC).", "PBEsol single point without a core hole, in VASP, from a semilocal warm-up (144 atoms): 122 s on 16 vCPUs (AMD EPYC)."]}